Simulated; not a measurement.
{"formula": "CaCuP2O7", "space_group": "P2_1/c", "property": "relaxed structure and formation energy", "method": {"name": "r²SCAN", "program": "dft", "known_error": "On oxides and halides in our tests, it missed measured formation enthalpies by 0.07 eV per atom and volumes by 1% on average. Its competing phases and elements may have used any of our builds. Put on one zero, their energies agreed within 0.13 meV per atom in nine of ten, but about one magnetic run in fifty ended in another state."}, "notes": ["A learned potential took the relaxation's first steps, and DFT finished it. No distortion of lower symmetry was looked for, except any that an order of spins or orbitals brings, so the crystal may be unstable against one.", "The hull is built from a list of measured and predicted phases of these elements, in the same method. Most of those were relaxed by a learned potential and then loosely by DFT, which in a few left the potential's cell as it was.", "In our tests the cohesive energies of 22 transition metals missed by 0.4 eV per atom on average, and a compound carries its elements' errors in proportion.", "A label such as P1 counts that element's sites, in the structure's order.", "The formation energy is relative to fcc Ca, fcc Cu, black P (measured enthalpies usually start from red P or else from white P, which lies higher) and O₂ molecules.", "r²SCAN can choose the wrong magnetic order, or give one to a crystal that really has none."], "caution": "Some of these results are doubtful; see the notes after them.", "values": {"formation_energy_eV_per_atom": -2.419, "energy_above_hull_meV_per_atom": 0, "cohesive_energy_eV_per_atom": 5.39, "band_gap_eV": 1.57, "gap_is_direct": true, "least_direct_gap_eV": 1.57, "density_g_per_cm3": 3.56, "volume_Å3_per_atom": 11.77, "magnetic_order": "antiferromagnetic", "kind_of_order_is_decided_in_this_method": true, "net_moment_μB_per_formula_unit": 0.0, "dimensions_of_bonding": 3, "is_polar": false, "nearest_neighbours_Å": {"P–O": 1.5, "Cu–O": 1.92, "Ca–O": 2.39}, "neighbours": {"Ca": "8 O at 2.39 to 2.87 Å [1 more O at 3.31 Å]", "Cu": "5 O at 1.92 to 2.23 Å [distorted CuO₅ square pyramid]", "P1 and P2": "4 O at 1.50 to 1.61 Å", "O1": "1 P at 1.50 Å, 1 Cu at 2.23 Å and 1 Ca at 2.47 Å", "O2": "1 P at 1.51 Å and 2 Ca at 2.39 and 2.44 Å", "O3, O6 and O7": "1 P at 1.52 to 1.54 Å, 1 Cu at 1.92 to 1.99 Å (P–O–Cu 114 to 136°) and 1 Ca at 2.48 to 2.64 Å", "O4": "2 P at 1.59 and 1.61 Å (127° apart)", "O5": "1 P at 1.53 Å, 1 Cu at 2.03 Å (P–O–Cu 110°) and 2 Ca at 2.44 and 2.87 Å"}, "shortest_distances_of_other_pairs_Å": {"Ca–Cu": 3.56}, "lowest_mixture_of_other_formulas": [{"formula": "Ca2P2O7", "space_group": "P4_1", "share_of_atoms": 0.5, "formation_energy_eV_per_atom": -3.003}, {"formula": "Cu2P2O7", "space_group": "C2/c", "share_of_atoms": 0.5, "formation_energy_eV_per_atom": -1.811, "structure_is_from": "the Materials Project"}], "energy_above_that_mixture_meV_per_atom": -12}, "measured": ["Measured at an unlisted temperature: a = 5.210 Å, b = 8.057 Å, c = 13.285 Å and β = 111.73° (Riou and Goreaud, Acta Crystallographica C, 1990; COD 1001428). The relaxed volume is the same. In the measured cell, the relaxed fractional coordinates put every atom within 0.03 Å of its measured place.", "Measured: volume 11.77 Å³/atom (diffraction)."], "structure": {"cell": {"a": 5.233, "b": 8.035, "c": 13.256, "beta": 111.72}, "sites": [["Ca", "4e", 0.0126, 0.1786, 0.2242], ["Cu", "4e", 0.3163, 0.64, 0.6109], ["P", "4e", 0.3265, 0.2011, 0.0148], ["P", "4e", 0.4108, 0.0277, 0.6643], ["O", "4e", 0.1158, 0.1851, 0.9018], ["O", "4e", 0.1782, 0.0434, 0.7054], ["O", "4e", 0.2517, 0.1021, 0.0995], ["O", "4e", 0.3108, 0.1059, 0.5455], ["O", "4e", 0.3303, 0.6229, 0.7657], ["O", "4e", 0.3738, 0.6653, 0.4716], ["O", "4e", 0.498, 0.6496, 0.1547]], "relaxed_in": "r²SCAN", "before_relaxation": {"source": "a measured one from the Crystallography Open Database", "space_group": "P2_1/c", "cell": {"a": 5.21, "b": 8.057, "c": 13.285, "beta": 111.73}, "sites": [["Ca", "4e", 0.0114, 0.1772, 0.2236], ["Cu", "4e", 0.3122, 0.6406, 0.6102], ["P", "4e", 0.3276, 0.202, 0.016], ["P", "4e", 0.4125, 0.028, 0.6648], ["O", "4e", 0.1157, 0.1867, 0.9033], ["O", "4e", 0.1818, 0.045, 0.7071], ["O", "4e", 0.2519, 0.1021, 0.0995], ["O", "4e", 0.3106, 0.1067, 0.5465], ["O", "4e", 0.3269, 0.6207, 0.7653], ["O", "4e", 0.3735, 0.6662, 0.4715], ["O", "4e", 0.4934, 0.6492, 0.1542]]}}, "notes_on_the_results": {"notes": ["The lowest orders that were compared lie within 1 meV per magnetic atom of each other, so in this method the crystal would order only below about 10 K, if at all, unless other pairs of spins couple more strongly.", "Through its 8 O, Ca shares edges with 2 Ca, 2 Cu and 1 P, and corners with 2 Cu and 6 P. Through its 5 O, Cu shares edges with 2 Ca, and corners with 2 Ca and 5 P. Through its 4 O, P1 shares corners with 3 Ca, 3 Cu and 1 P (P–O–P 127°). Through its 4 O, P2 shares an edge with 1 Ca, and corners with 3 Ca, 2 Cu and 1 P (P–O–P 127°).", "Learned potentials relaxed some other structures of this formula and put them higher, and DFT didn't calculate them, so one may still be lower. Of those with another symmetry than this one, the nearest is in space group P-1, and is estimated to lie about 15 meV per atom higher.", "The relaxed crystal is itself among the listed phases, one from the Materials Project, and the Materials Project or the COD lists a sample in its space group.", "The band gap is direct, at the zone-boundary point k = (0.5, 0.5, −0.5). The valence bands are as high at the zone-boundary point k = (0.5, 0.5, 0), to within 0.01 eV. The conduction bands are as low at the zone-boundary point k = (0.5, 0, −0.5), to within 0.01 eV. Here k is in the reciprocal axes of the conventional cell.", "Without a U, the gap in r²SCAN of a compound with moments on an open d shell can be several times too narrow."]}, "run_times": {"relaxation_and_ground_state": ["The learned potential PET-MAD, first guess at the structure, which DFT may not use (44 atoms): 16 s on 4 vCPUs (Intel Xeon).", "r²SCAN single point, 21 runs: from 9 s (44 atoms, 24 k-points, light settings) to 89 s (44 atoms, 72 k-points, spin-polarised) on 16 vCPUs, summing to 9.6 min.", "r²SCAN relaxation (44 atoms, 24 k-points, spin-polarised, 8 steps): 23 s on 16 vCPUs (AMD EPYC).", "r²SCAN single point with band energies, 2 runs (44 atoms, 72 k-points, spin-polarised): 2.2 min (bands at 66 k-points) and 2.2 min (bands at 79 k-points) on 16 vCPUs (Intel Xeon).", "Together these used 3.8 vCPU-hours."]}}